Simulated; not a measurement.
{"formula": "Ba2NdSbO6", "space_group": "R-3", "property": "infrared spectrum", "method": {"name": "r²SCAN, from the harmonic vibrations at Γ and the Born charges", "program": "our DFT code", "known_error": "In our tests of r²SCAN on 200 measured infrared and Raman lines of 41 crystals, half of the frequencies were within 1.6% and nine in ten within 7%, soft ones worst, but no intensity was compared with a measurement; none of those tests used our PAW files with 4f in the core."}, "notes": ["By symmetry, the optical modes are 4Ag + 4Eg, seen in Raman spectra alone; and 5Au + 5Eu, seen in infrared spectra alone.", "Only a few kinds of bond are examined in naming a mode's motion, so it may also stretch others.", "The lines are at their harmonic, transverse frequencies. Stability away from Γ wasn't calculated. Intensities are areas, averaged over directions and for a mole of the formula as it's written. A relative one has the largest as 100, and is null where symmetry forbids the line. Brackets give the direction of the field that is absorbed. Only the main shares of the kinetic energy are given.", "The values leave out spin–orbit coupling.", "The remaining notes are on the crystal's structure and ground state.", "Nd is calculated as trivalent, with its 4f electrons held in the core, so their moment and levels are left out. Its PAW file is pslibrary's, regenerated with an added f projector that was set by agreement with VASP.", "The gap in r²SCAN is usually too narrow, but the 4f levels that are left out, above all Pr's and Tb's, can really lie inside a wide gap, and make the real one narrower still.", "The ground state's values with spin–orbit coupling are our DFT code's without it, plus the changes that VASP finds in r²SCAN, since our DFT code can't add it with our PAW files that hold 4f electrons in the core."], "caution": "Some of these results are doubtful; see the notes after them.", "values": {"infrared_active_lines": 10, "strongest_line_cm-1": 598, "its_intensity_km_per_mol": 2139, "total_intensity_km_per_mol": 8479, "highest_polar_longitudinal_frequency_cm-1": 697, "lines": [{"frequency_cm-1": 28, "symmetry": "Eg", "relative_intensity": null, "raman_active": true, "kinetic_energy": "O 94%", "motion": "turns SbO₆ groups"}, {"frequency_cm-1": 90, "symmetry": "Ag", "relative_intensity": null, "raman_active": true, "kinetic_energy": "Ba 99%"}, {"frequency_cm-1": 94, "symmetry": "Au (∥ c)", "relative_intensity": 17, "raman_active": false, "kinetic_energy": "Ba 55%, O 22%"}, {"frequency_cm-1": 106, "symmetry": "Eg", "relative_intensity": null, "raman_active": true, "kinetic_energy": "Ba 94%"}, {"frequency_cm-1": 111, "symmetry": "Eu (⊥ c)", "relative_intensity": 26, "raman_active": false, "kinetic_energy": "Ba 56%, O 17%, Sb 15%"}, {"frequency_cm-1": 138, "symmetry": "Ag", "relative_intensity": null, "raman_active": true, "kinetic_energy": "O 100%", "motion": "turns SbO₆ groups"}, {"frequency_cm-1": 182, "symmetry": "Au (∥ c)", "relative_intensity": 25, "raman_active": false, "kinetic_energy": "Nd 64%, O 28%"}, {"frequency_cm-1": 187, "symmetry": "Eu (⊥ c)", "relative_intensity": 57, "raman_active": false, "kinetic_energy": "Nd 60%, O 30%"}, {"frequency_cm-1": 225, "symmetry": "Eu (⊥ c)", "relative_intensity": 2, "raman_active": false, "kinetic_energy": "O 97%", "motion": "bends SbO₆ groups"}, {"frequency_cm-1": 261, "symmetry": "Au (∥ c)", "relative_intensity": 2, "raman_active": false, "kinetic_energy": "O 99%", "motion": "bends SbO₆ groups"}, {"frequency_cm-1": 318, "symmetry": "Au (∥ c)", "relative_intensity": 33, "raman_active": false, "kinetic_energy": "Sb 55%, O 41%", "motion": "bends SbO₆ groups"}, {"frequency_cm-1": 325, "symmetry": "Eu (⊥ c)", "relative_intensity": 82, "raman_active": false, "kinetic_energy": "Sb 50%, O 46%", "motion": "bends SbO₆ groups"}, {"frequency_cm-1": 357, "symmetry": "Ag", "relative_intensity": null, "raman_active": true, "kinetic_energy": "O 99%", "motion": "bends SbO₆ groups"}, {"frequency_cm-1": 369, "symmetry": "Eg", "relative_intensity": null, "raman_active": true, "kinetic_energy": "O 100%", "motion": "bends SbO₆ groups"}, {"frequency_cm-1": 567, "symmetry": "Eg", "relative_intensity": null, "raman_active": true, "kinetic_energy": "O 100%", "motion": "stretches Sb–O antisymmetrically"}, {"frequency_cm-1": 593, "symmetry": "Au (∥ c)", "relative_intensity": 52, "raman_active": false, "kinetic_energy": "O 94%", "motion": "stretches Sb–O antisymmetrically"}, {"frequency_cm-1": 598, "symmetry": "Eu (⊥ c)", "relative_intensity": 100, "raman_active": false, "kinetic_energy": "O 94%", "motion": "stretches Sb–O antisymmetrically"}, {"frequency_cm-1": 741, "symmetry": "Ag", "relative_intensity": null, "raman_active": true, "kinetic_energy": "O 100%", "motion": "stretches Sb–O symmetrically"}]}, "structure": {"cell": {"a": 6.087, "c": 14.798}, "sites": [["Ba", "6c", 0, 0, 0.251], ["Nd", "3a", 0, 0, 0], ["Sb", "3b", 0, 0, 0.5], ["O", "18f", 0.0273, 0.4727, 0.2443]], "relaxed_in": "r²SCAN", "starting_structure": "a calculated one from the Materials Project"}, "ground_state": {"method": "r²SCAN", "program": "our DFT code", "energy_above_hull_meV_per_atom": 0, "magnetic_order_without_4f_moments": "none"}, "notes_on_the_results": {"notes": ["The second strongest line, at 325 cm⁻¹, is 82% as strong as the strongest, so a small error could make them change places.", "The Born charges, as means over directions and each element's atoms, are 2.69 for Ba, 4.38 for Nd, 5.02 for Sb and −2.46 for O. A line's dipole needn't follow from the mean Born charges, since their principal values run from −3.43 to −1.94 for O.", "The lowest vibration at Γ, at 28 cm⁻¹, is too near zero to tell whether the crystal would distort."]}, "run_times": {"this_property": ["Our DFT code, r²SCAN DFPT Γ-point phonons, permittivity and Born charges with their ground state (10 atoms, 4×4×4 k-mesh, 4×4×4 k-mesh for the field's response in a reduced basis, 8×8×8 k-mesh for the sum of the electric susceptibility): 2.8 min on 16 vCPUs (AMD EPYC)."]}}